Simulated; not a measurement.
{"formula": "CuVS3", "space_group": "Pnma", "property": "band gap under pressure", "method": {"name": "r²SCAN, from cells of slightly less and more volume with the shape and atoms relaxed, at 0 K", "program": "dft", "known_error": "In our tests of r²SCAN on nine mostly stiff crystals without moments, the gap's dE/d ln V was on average 1.0 eV from the measured one and its dE/dP 7 meV per GPa, though a soft crystal's error per GPa can be many times that."}, "notes": ["The remaining notes are on the crystal's structure and ground state.", "r²SCAN puts Cu's and Ag's filled d levels too high, so such a compound's gap is typically 0.6 to 1.1 eV too narrow, and can close."], "caution": "Some of these results are doubtful; see the notes after them.", "values": {"gap_slope_with_pressure_meV_per_GPa": 12.5, "gap_slope_with_log_volume_eV": -0.61, "least_direct_gap_slope_with_log_volume_eV": 1.56, "hydrostatic_bulk_modulus_GPa": 48.6}, "structure": {"cell": {"a": 9.354, "b": 3.356, "c": 11.495}, "sites": [["Cu", "4c", 0.233, 0.25, 0.2143], ["V", "4c", 0.392, 0.25, 0.8704], ["S", "4c", 0.2736, 0.25, 0.4051], ["S", "4c", 0.4234, 0.25, 0.0957], ["S", "4c", 0.4229, 0.25, 0.6832]], "relaxed_in": "r²SCAN", "starting_structure": "a calculated one from the Alexandria database"}, "ground_state": {"method": "r²SCAN", "program": "dft", "energy_above_hull_meV_per_atom": 81, "band_gap_eV": 0.15, "magnetic_order": "none"}, "notes_on_the_results": {"notes": ["With 1% less and more volume (steps of 0.01 in ln V), and the shape and atoms relaxed, the pressure changes by +0.51 and −0.47 GPa, which is a bulk modulus of 48.6 GPa. Each 1% of volume changes a by 0.37%, b by 0.17% and c by 0.46%.", "The r²SCAN gap changes by +6 meV when squeezed and by −6 meV when stretched, so dE/d ln V is −0.61 eV and dE/dP is 12.5 meV per GPa.", "The least direct gap changes by −15 meV when squeezed and by +16 meV when stretched, so its dE/d ln V is 1.56 eV and its dE/dP is −32.0 meV per GPa.", "A slope of under 1 eV in the volume is within the method's error, so even its sign is unsure."]}, "run_times": {"this_property": ["r²SCAN relaxation in a fixed cell, 6 runs (20 atoms, 108 k-points): from 6 s (1 step) to 34 s (6 steps) on 16 vCPUs, summing to 2.1 min.", "r²SCAN single point with band energies, 3 runs (20 atoms, 72 k-points, bands at 87 k-points): 16 to 26 s each on 16 vCPUs, summing to 68 s.", "Together these used 52 vCPU-minutes."]}}